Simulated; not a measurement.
{"series": "recombinative desorption, as the reaction changes (crystal: Si₀.₅Ge₀.₅; face: (001)-2×1; cover of the other sites: none; site: neighbouring atoms of two dimers in one row; site's atoms: Si and Ge; strain: that of growth on Si)", "what_changes": "the reaction", "about": "These values are gathered from the members' own records, and the series may have further members that aren't given here. A pair of members is compared in the methods that have both. The methods disagree on it if two put it in opposite orders, each by more than any stated margin, and it's otherwise too close to tell if one is within that margin. Signs are counted likewise. A percentage is null where the mean size is within the margin. Agreement between methods doesn't show that they're right.", "quantities": [{"quantity": "the barrier from the lowest earlier minimum on the surface to the saddle, in eV", "methods_and_checks": ["Plane-wave PAW DFT on slabs in the DFT code, with no zero-point terms. A learned potential proposed the structures, r²SCAN+rVV10 converged them, and any other method is a single point on those. This sort of step missed our check against measurements. Against 6 measured barriers to the desorption of H₂ from Si, Ge and diamond, and of HCl and HBr from Ge, with zero-point terms added and the lowest of our mechanisms for each, r²SCAN+rVV10 was off by 0.33 eV on average (15% of their mean size), and too high in 4. On the same structures the error was 0.34 eV (15%) in HSE06-D3(BJ), 0.43 eV (19%) in rev-vdW-DF2, 0.49 eV (21%) in RPBE. Of 8 differences over 0.3 eV between those cases, r²SCAN+rVV10 had the right sign in 8, and was off by 0.63 eV (39%) on average. Most of the references rest on desorption peaks with an assumed prefactor, and are uncertain by about 15%. The largest misses, on diamond, are each for one mechanism. RPBE has no dispersion term, so can put a state that dispersion binds, as it does a large adsorbed molecule, far too high. The methods' agreement is therefore also counted without it."], "members": [{"member": "Cl* + H* → HCl(g), at neighbouring atoms of two dimers in one row (Si–Cl and Ge–H)", "note": "Its own record lists a doubt. Its saddle is very loose, or another motion's.", "r²SCAN+rVV10": 1.88, "HSE06-D3(BJ)": 1.74, "rev-vdW-DF2": 1.58, "RPBE": 1.55}, {"member": "H* + H* → H₂(g), at neighbouring atoms of two dimers in one row (Si–H and Ge–H)", "note": "Its own record lists a doubt. The program warned of one of its states in HSE06-D3(BJ).", "r²SCAN+rVV10": 2.36, "HSE06-D3(BJ)": 2.51, "rev-vdW-DF2": 1.79, "RPBE": 1.78}], "agreement": {"margin": 0.03, "all methods but RPBE": {"on_each_member's_sign": {"agree": 2, "disagree": 0}, "on_each_pair's_order": {"agree": 1, "disagree": 0}}, "all methods": {"on_each_member's_sign": {"agree": 2, "disagree": 0}, "on_each_pair's_order": {"agree": 1, "disagree": 0}}, "HSE06-D3(BJ) against r²SCAN+rVV10": {"on_each_member's_sign": {"agree": 2, "disagree": 0}, "on_each_pair's_order": {"agree": 1, "disagree": 0}, "mean_difference": 0.005, "mean_absolute_difference_as_percent_of_the_mean_size": 6.8, "mean_absolute_difference_in_changes_between_members_as_percent_of_their_mean_size": 60.4}, "rev-vdW-DF2 against r²SCAN+rVV10": {"on_each_member's_sign": {"agree": 2, "disagree": 0}, "on_each_pair's_order": {"agree": 1, "disagree": 0}, "mean_difference": -0.435, "mean_absolute_difference_as_percent_of_the_mean_size": 20.5, "mean_absolute_difference_in_changes_between_members_as_percent_of_their_mean_size": 56.2}, "RPBE against r²SCAN+rVV10": {"on_each_member's_sign": {"agree": 2, "disagree": 0}, "on_each_pair's_order": {"agree": 1, "disagree": 0}, "mean_difference": -0.455, "mean_absolute_difference_as_percent_of_the_mean_size": 21.5, "mean_absolute_difference_in_changes_between_members_as_percent_of_their_mean_size": 52.1}}}, {"quantity": "the largest rise on the whole way from the reactants to the products, any desorption included, in eV", "methods_and_checks": ["Plane-wave PAW DFT on slabs in the DFT code, with no zero-point terms. A learned potential proposed the structures, r²SCAN+rVV10 converged them, and any other method is a single point on those. This sort of step missed our check against measurements. Against 6 measured barriers to the desorption of H₂ from Si, Ge and diamond, and of HCl and HBr from Ge, with zero-point terms added and the lowest of our mechanisms for each, r²SCAN+rVV10 was off by 0.33 eV on average (15% of their mean size), and too high in 4. On the same structures the error was 0.34 eV (15%) in HSE06-D3(BJ), 0.43 eV (19%) in rev-vdW-DF2, 0.49 eV (21%) in RPBE. Of 8 differences over 0.3 eV between those cases, r²SCAN+rVV10 had the right sign in 8, and was off by 0.63 eV (39%) on average. Most of the references rest on desorption peaks with an assumed prefactor, and are uncertain by about 15%. The largest misses, on diamond, are each for one mechanism. RPBE has no dispersion term, so can put a state that dispersion binds, as it does a large adsorbed molecule, far too high. The methods' agreement is therefore also counted without it."], "members": [{"member": "Cl* + H* → HCl(g), at neighbouring atoms of two dimers in one row (Si–Cl and Ge–H)", "note": "Its own record lists a doubt.", "r²SCAN+rVV10": 2.17, "HSE06-D3(BJ)": 2.1, "rev-vdW-DF2": 1.85, "RPBE": 1.55}, {"member": "H* + H* → H₂(g), at neighbouring atoms of two dimers in one row (Si–H and Ge–H)", "note": "Its own record lists a doubt. The program warned of one of its states in HSE06-D3(BJ).", "r²SCAN+rVV10": 2.36, "HSE06-D3(BJ)": 2.51, "rev-vdW-DF2": 1.79, "RPBE": 1.78}], "agreement": {"margin": 0.03, "all methods but RPBE": {"on_each_member's_sign": {"agree": 2, "disagree": 0}, "on_each_pair's_order": {"agree": 0, "disagree": 1}}, "all methods": {"on_each_member's_sign": {"agree": 2, "disagree": 0}, "on_each_pair's_order": {"agree": 0, "disagree": 1}}, "HSE06-D3(BJ) against r²SCAN+rVV10": {"on_each_member's_sign": {"agree": 2, "disagree": 0}, "on_each_pair's_order": {"agree": 1, "disagree": 0}, "mean_difference": 0.04, "mean_absolute_difference_as_percent_of_the_mean_size": 4.9, "mean_absolute_difference_in_changes_between_members_as_percent_of_their_mean_size": 115.8}, "rev-vdW-DF2 against r²SCAN+rVV10": {"on_each_member's_sign": {"agree": 2, "disagree": 0}, "on_each_pair's_order": {"agree": 0, "disagree": 1}, "mean_difference": -0.445, "mean_absolute_difference_as_percent_of_the_mean_size": 19.6, "mean_absolute_difference_in_changes_between_members_as_percent_of_their_mean_size": 131.6}, "RPBE against r²SCAN+rVV10": {"on_each_member's_sign": {"agree": 2, "disagree": 0}, "on_each_pair's_order": {"agree": 1, "disagree": 0}, "mean_difference": -0.6, "mean_absolute_difference_as_percent_of_the_mean_size": 26.5, "mean_absolute_difference_in_changes_between_members_as_percent_of_their_mean_size": 21.1}}}, {"quantity": "the reaction energy, in eV", "methods_and_checks": ["Plane-wave PAW DFT on slabs in the DFT code, with no zero-point terms. A learned potential proposed the structures, r²SCAN+rVV10 converged them, and any other method is a single point on those. This sort of step missed our check against measurements. Against 6 measured barriers to the desorption of H₂ from Si, Ge and diamond, and of HCl and HBr from Ge, with zero-point terms added and the lowest of our mechanisms for each, r²SCAN+rVV10 was off by 0.33 eV on average (15% of their mean size), and too high in 4. On the same structures the error was 0.34 eV (15%) in HSE06-D3(BJ), 0.43 eV (19%) in rev-vdW-DF2, 0.49 eV (21%) in RPBE. Of 8 differences over 0.3 eV between those cases, r²SCAN+rVV10 had the right sign in 8, and was off by 0.63 eV (39%) on average. Most of the references rest on desorption peaks with an assumed prefactor, and are uncertain by about 15%. The largest misses, on diamond, are each for one mechanism. RPBE has no dispersion term, so can put a state that dispersion binds, as it does a large adsorbed molecule, far too high. The methods' agreement is therefore also counted without it."], "members": [{"member": "Cl* + H* → HCl(g), at neighbouring atoms of two dimers in one row (Si–Cl and Ge–H)", "note": "Its own record lists a doubt.", "r²SCAN+rVV10": 2.17, "HSE06-D3(BJ)": 2.1, "rev-vdW-DF2": 1.85, "RPBE": 1.48}, {"member": "H* + H* → H₂(g), at neighbouring atoms of two dimers in one row (Si–H and Ge–H)", "note": "Its own record lists a doubt.", "r²SCAN+rVV10": 1.34, "HSE06-D3(BJ)": 1.28, "rev-vdW-DF2": 1.01, "RPBE": 0.82}], "agreement": {"margin": 0.03, "all methods but RPBE": {"on_each_member's_sign": {"agree": 2, "disagree": 0}, "on_each_pair's_order": {"agree": 1, "disagree": 0}}, "all methods": {"on_each_member's_sign": {"agree": 2, "disagree": 0}, "on_each_pair's_order": {"agree": 1, "disagree": 0}}, "HSE06-D3(BJ) against r²SCAN+rVV10": {"on_each_member's_sign": {"agree": 2, "disagree": 0}, "on_each_pair's_order": {"agree": 1, "disagree": 0}, "mean_difference": -0.065, "mean_absolute_difference_as_percent_of_the_mean_size": 3.7, "mean_absolute_difference_in_changes_between_members_as_percent_of_their_mean_size": 1.2}, "rev-vdW-DF2 against r²SCAN+rVV10": {"on_each_member's_sign": {"agree": 2, "disagree": 0}, "on_each_pair's_order": {"agree": 1, "disagree": 0}, "mean_difference": -0.325, "mean_absolute_difference_as_percent_of_the_mean_size": 18.5, "mean_absolute_difference_in_changes_between_members_as_percent_of_their_mean_size": 1.2}, "RPBE against r²SCAN+rVV10": {"on_each_member's_sign": {"agree": 2, "disagree": 0}, "on_each_pair's_order": {"agree": 1, "disagree": 0}, "mean_difference": -0.605, "mean_absolute_difference_as_percent_of_the_mean_size": 34.5, "mean_absolute_difference_in_changes_between_members_as_percent_of_their_mean_size": 20.5}}}]}